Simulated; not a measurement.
{"formula": "BaV4O9", "space_group": "P2/c", "property": "band gap and magnetic moments under pressure", "method": {"name": "r²SCAN+U (U = 1 eV on V), from cells of slightly less and more volume with the shape and atoms relaxed, at 0 K", "program": "dft", "known_error": "In our tests of r²SCAN on nine mostly stiff crystals without moments, the gap's dE/d ln V was on average 1.0 eV from the measured one and its dE/dP 7 meV per GPa, though a soft crystal's error per GPa can be many times that, and those tests say nothing of a magnet's slopes."}, "notes": ["The remaining notes are on the crystal's structure and ground state.", "r²SCAN+U can choose the wrong magnetic order, or give one to a crystal that really has none.", "A U can give moments to a compound with one d electron that really has none, as it does the metal SrVO₃, and VO₂, whose ions really pair."], "caution": "The crystal's structure or ground state is in some doubt; see the notes after the results.", "structure": {"cell": {"a": 7.769, "b": 4.975, "c": 9.345, "beta": 111.34}, "sites": [["Ba", "2e", 0, 0.172, 0.25], ["V", "4g", 0.3082, 0.262, 0.6537], ["V", "4g", 0.4315, 0.2489, 0.0495], ["O", "2f", 0.5, 0.4522, 0.25], ["O", "4g", 0.1092, 0.3613, 0.6532], ["O", "4g", 0.2375, 0.0855, 0.057], ["O", "4g", 0.3321, 0.4069, 0.4664], ["O", "4g", 0.418, 0.0804, 0.8545]], "relaxed_in": "r²SCAN+U (U = 1 eV on V)", "starting_structure": "a measured one from the Crystallography Open Database"}, "values": {"gap_slope_with_pressure_meV_per_GPa": -12.8, "gap_slope_with_log_volume_eV": 1.0, "least_direct_gap_slope_with_log_volume_eV": 1.0, "log_moment_slope_with_log_volume": 0.17, "hydrostatic_bulk_modulus_GPa": 78.1}, "ground_state": {"method": "r²SCAN+U", "program": "dft", "energy_above_hull_meV_per_atom": 7, "band_gap_eV": 1.13, "magnetic_order": "antiferromagnetic"}, "notes_on_the_results": {"notes": ["With 2% less and more volume (steps of 0.02 in ln V), and the shape and atoms relaxed, in the same magnetic order, the pressure changes by +1.67 and −1.45 GPa, which is a bulk modulus of 78.1 GPa. Each 1% of volume changes a by 0.63%, b by 0.16% and c by 0.11%, and the angles too.", "The r²SCAN+U gap changes by −20 meV when squeezed and by +20 meV when stretched, so dE/d ln V is 1.00 eV and dE/dP is −12.8 meV per GPa.", "The gap stays direct, so the least direct gap has nearly the same slope.", "The integral of the spin density's size, which is 0.34 μB per atom, changes by −0.34% when squeezed and by +0.33% when stretched, so d ln m/d ln V is 0.17.", "The remaining notes are on the crystal's structure and ground state.", "Learned potentials relaxed some other structures of this formula and put them higher, and DFT didn't calculate them, so one may still be lower."]}, "run_times": {"this_property": ["r²SCAN+U relaxation in a fixed cell, 7 runs (56 atoms, 72 k-points, spin-polarised): from 8.4 min (3 steps) to 24 min (7 steps) on 16 vCPUs, summing to 1.7 h.", "r²SCAN+U single point with band energies, 3 runs (56 atoms, 72 k-points, spin-polarised): from 1.8 min (bands at 22 k-points) to 13 min (bands at 56 k-points) on 16 vCPUs, summing to 26 min.", "Together these used 34 vCPU-hours."]}}